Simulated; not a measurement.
{"material": "Zn on Cd₂SeTe(001)", "family": "semiconductors under one contact", "design": {"semiconductor": "Cd2SeTe", "face": "(001)", "contact": "Zn"}, "name": "Zn on Cd₂SeTe(001)", "semiconductor": "Cd2SeTe", "semiconductor_face": "(001)", "contact": "Zn", "contact_structure": "hcp", "contact_space_group": "P6_3/mmc", "spin": "none, so any magnetic order is left out", "terminating_element": null, "segregated_element": null, "method": "Periodic cells of alternating semiconductor and contact, each with two interfaces and its own orientation of the contact, which takes the strain. The learned potential PET-MAD chose each cell's endings and arrangement. Our DFT code then relaxed all but the semiconductor's middle in r²SCAN (PAW, 480 eV). A barrier joins r²SCAN's Fermi level to the bulk's HSE06 band edges through the electrostatic potential in that middle, with spin–orbit coupling in the valence edge. It and the interface energy are means of the cell's two interfaces. The interface energy is against the bulk semiconductor and the strained contact, whose strain energy is the learned potential's, at the chemical potentials given, which are in the middle of any range that is left free, and against the pure element for any added atoms. That with no reservoir has each cell at the potentials that favour it least, of those that the two crystals allow with the difference between the two mixed elements held as given. A relaxation has settled once its forces are under 0.12 eV/Å and the next step promises under 0.03 eV, or once they are under 0.35 eV/Å and two steps have gained under 0.03 eV.", "check_against_measurements": {"summary": "The calculated electron barriers were compared with 84 published values, for cleanly laid metals and a few silicides on 16 semiconductors, and their difference between two semiconductors under one contact was 0.42 eV off (root mean square), or 0.38 eV without two partly finished cases. Diamond, SiC, GaN and ZnO were then set aside, as their barriers had been 0.6 to 1.2 eV off in separate checks of changing the contact, and on the other eleven it was 0.30 eV off, against 0.58 eV for predicting none, with barriers that were 0.16 eV too low on average, and nearly 0.4 eV on ZnS, ZnTe and CdTe. The difference between two contacts on one III–V crystal was worse than predicting none, and so was that between two nitrides or other such compounds on Si or Ge. On Ge, counting a later comparison, six of the seven contacts that were calculated under 0.35 eV measure 0.49 to 0.60. The ordered alloys, InAs, GaSb, AlSb, AlP, BP, BAs, BeTe, CdSe, the polar faces of CdS, compound contacts on any of these but Si and Ge, hole barriers, interface energies and the effect of changing the face are unchecked.", "properties": {"electron barrier": {"bar": "missed, with an error in a change of 0.42 eV, against a bar of 0.40 and 1.50 for predicting no change, once two partly finished cases are counted", "least_change_taken_as_resolved": "0.45 eV"}}, "failed": {"a barrier's change between two contacts on one III–V crystal": "an error in a change of 0.22 eV, against a bar of 0.40 and 0.17 for predicting no change", "a barrier's change between two nitrides or other such compounds on Si or Ge": "an error in a change of 0.36 eV, against a bar of 0.40 and 0.26 for predicting no change"}}, "notes": ["with one cell, the barrier is that of the arrangement found, and another search could give a different one", "every interface is clean and at 0 K; the search lets the outer 3 to 4 Å of each crystal mix, which for a reactive metal can take up most or all of the contact, as that may be only 11 Å thick", "the search is short and can miss the lowest arrangement, and the barriers have no image lowering or band bending", "the k-mesh is shifted to leave out the zone's centre, so states at a band's very edge aren't sampled; a negative barrier means that the Fermi level lies in the band, and its size is rough", "VASP supplied the band edges' small steps from the k-mesh to the true extrema, and the spin–orbit shift", "the two mixed elements' chemical potentials differ as the energies of formation of CdSe and CdTe do, or as nearly as the contact allows", "Cd₂SeTe is an ordered crystal, which stands for the alloy with equal parts", "a parent compound's calculated gap is 0.2 to 0.4 eV too narrow, so this crystal's is probably narrower than the real alloy's"], "caution": "Some of these results are doubtful; see the notes after them.", "electron_barrier_eV": -0.03, "hole_barrier_eV": 1.13, "hse06_band_gap_eV": 1.1, "interface_energy_J_per_m2": 0.24, "interface_energy_with_no_reservoir_J_per_m2": 0.46, "values_are": "means over the cells", "cells_without_a_result": 0, "barrier_standard_error_eV": 0.18, "barrier_standard_error_is": "from the difference between a cell's two interfaces", "chemical_potentials_against_the_elements_eV": {"Cd": -0.55, "Se": -0.95, "Te": -0.55, "Zn": 0.0}, "cells": [{"contact_face": "(0001)", "contact_strains_percent": [-3.1, -6.8], "area_angstrom2": 81.0, "formula": "Cd32Se20Te16Zn93", "electron_barrier_eV": -0.03, "hole_barrier_eV": 1.13, "interface_energy_J_per_m2": 0.24, "rough_electron_barriers_at_the_semiconductors_upper_and_lower_faces_from_the_field_in_its_middle_eV": [-0.21, 0.15], "k_mesh": [4, 4, 1], "largest_force_eV_per_angstrom": 0.059, "relaxation_settled": true, "thickest_mixed_layer_angstrom": 0.0, "contact_atoms": 93, "contact_atoms_over_3.6_angstrom_from_the_semiconductors": 75, "structure_from_the_learned_potential": {"lattice_angstrom": [[9.0, 0.0, 0.0], [0.0, 9.002, 0.0], [-2.048, -4.428, 44.728]], "species": ["Zn", "Zn", "Zn", "Zn", "Zn", "Zn", "Zn", "Zn", "Zn", "Zn", "Zn", "Zn", "Zn", "Zn", "Zn", "Zn", "Zn", "Zn", "Zn", "Zn", "Zn", "Zn", "Zn", "Zn", "Zn", "Zn", "Zn", "Zn", "Zn", "Zn", "Zn", "Se", "Se", "Se", "Se", "Cd", "Cd", "Cd", "Cd", "Te", "Te", "Te", "Te", "Cd", "Cd", "Cd", "Cd", "Se", "Se", "Se", "Se", "Cd", "Cd", "Cd", "Cd", "Te", "Te", "Te", "Te", "Cd", "Cd", "Cd", "Cd", "Se", "Se", "Se", "Se", "Cd", "Cd", "Cd", "Cd", "Te", "Te", "Te", "Te", "Cd", "Cd", "Cd", "Cd", "Se", "Se", "Se", "Se", "Cd", "Cd", "Cd", "Cd", "Te", "Te", "Te", "Te", "Cd", "Cd", "Cd", "Cd", "Se", "Se", "Se", "Se", "Zn", "Zn", "Zn", "Zn", "Zn", "Zn", "Zn", "Zn", "Zn", "Zn", "Zn", "Zn", "Zn", "Zn", "Zn", "Zn", "Zn", "Zn", "Zn", "Zn", "Zn", "Zn", "Zn", "Zn", "Zn", "Zn", "Zn", "Zn", "Zn", "Zn", "Zn", "Zn", "Zn", "Zn", "Zn", "Zn", "Zn", "Zn", "Zn", "Zn", "Zn", "Zn", "Zn", "Zn", "Zn", "Zn", "Zn", "Zn", "Zn", "Zn", "Zn", "Zn", "Zn", "Zn", "Zn", "Zn", "Zn", "Zn", "Zn", "Zn", "Zn", "Zn"], "cartesian_positions_angstrom": [[2.203, 2.515, -19.853], [0.407, 4.314, -19.828], [3.335, 7.301, -19.791], [7.557, 6.14, -19.811], [5.149, 5.504, -19.798], [3.956, 0.708, -19.722], [6.424, 1.352, -19.705], [4.613, 3.131, -19.718], [8.824, 1.887, -19.808], [0.973, 6.77, -19.734], [8.182, 8.555, -19.375], [5.733, 7.929, -19.463], [2.808, 4.899, -18.995], [6.971, 3.75, -18.998], [1.628, 0.114, -18.813], [8.522, 5.224, -17.429], [1.412, 3.353, -17.325], [3.2, 1.564, -17.259], [5.587, 2.241, -17.147], [4.347, 6.418, -17.169], [6.775, 7.042, -17.215], [0.218, 7.67, -17.055], [7.996, 2.727, -16.805], [1.91, 5.867, -16.727], [4.997, 8.833, -16.578], [3.751, 3.979, -16.452], [6.133, 4.679, -16.392], [2.649, 8.196, -16.276], [0.828, 1.066, -16.264], [7.436, 0.355, -16.294], [0.279, 4.34, -15.075], [6.233, 8.956, -14.158], [1.825, 0.09, -14.088], [2.468, 4.499, -14.112], [7.097, 4.457, -14.058], [6.778, 6.818, -12.7], [6.794, 2.094, -12.698], [2.212, 6.827, -12.662], [2.373, 2.221, -12.596], [4.494, 6.76, -11.023], [0.033, 2.235, -11.001], [8.977, 6.747, -10.965], [4.592, 2.282, -10.938], [4.517, 8.994, -9.289], [8.962, 4.475, -9.286], [0.019, 0.007, -9.269], [4.469, 4.548, -9.265], [6.761, 8.999, -7.806], [6.726, 4.504, -7.803], [2.27, -0.002, -7.808], [2.218, 4.501, -7.811], [6.75, 6.751, -6.324], [6.75, 2.25, -6.324], [2.25, 6.751, -6.324], [2.25, 2.25, -6.324], [0.0, 6.751, -4.631], [0.0, 2.25, -4.631], [4.5, 6.751, -4.631], [4.5, 2.25, -4.631], [0.0, 0.0, -2.94], [0.0, 4.501, -2.94], [4.5, 0.0, -2.94], [4.5, 4.501, -2.94], [6.75, 9.002, -1.47], [6.75, 4.501, -1.47], [2.25, 0.0, -1.47], [2.25, 4.501, -1.47], [6.75, 6.751, 0.0], [6.75, 2.25, 0.0], [2.25, 6.751, 0.0], [2.25, 2.25, 0.0], [0.0, 6.751, 1.693], [0.0, 2.25, 1.693], [4.5, 6.751, 1.693], [4.5, 2.25, 1.693], [0.0, 0.0, 3.384], [0.0, 4.501, 3.384], [4.5, 0.0, 3.384], [4.5, 4.501, 3.384], [6.75, 9.002, 4.854], [6.75, 4.501, 4.854], [2.25, 0.0, 4.854], [2.25, 4.501, 4.854], [6.75, 6.751, 6.324], [6.75, 2.25, 6.324], [2.25, 6.751, 6.324], [2.25, 2.25, 6.324], [-0.005, 6.701, 8.023], [0.007, 2.294, 8.017], [4.502, 6.775, 8.058], [4.492, 2.209, 8.057], [0.018, -0.0, 9.583], [4.478, 4.491, 9.678], [8.999, 4.493, 9.765], [4.51, 8.99, 9.796], [2.253, 4.824, 11.198], [6.728, 4.158, 11.154], [6.859, 8.826, 11.205], [2.169, 0.161, 11.216], [1.981, 6.996, 12.271], [6.904, 2.025, 12.265], [7.57, 7.49, 13.534], [2.236, 3.857, 13.569], [6.881, 5.036, 13.548], [1.525, 1.42, 13.534], [3.382, 8.602, 13.994], [5.718, 0.326, 13.889], [8.835, 3.261, 14.168], [0.284, 5.679, 13.967], [3.863, 2.076, 14.317], [4.574, 4.464, 14.537], [5.226, 6.86, 14.33], [8.185, 0.851, 14.452], [0.914, 8.072, 14.564], [2.771, 6.213, 14.636], [6.359, 2.715, 14.691], [6.71, 8.329, 16.179], [2.433, 0.594, 16.281], [1.32, 4.724, 16.249], [7.886, 4.164, 16.606], [8.501, 6.539, 16.899], [4.867, 1.144, 16.672], [3.663, 5.359, 17.029], [3.059, 2.914, 17.094], [0.69, 2.391, 17.009], [4.349, 7.814, 17.115], [7.274, 1.695, 17.019], [5.49, 3.557, 17.098], [0.086, -0.046, 17.065], [1.896, 7.168, 17.04], [6.111, 5.981, 16.891], [2.87, 8.217, 19.326], [0.479, 7.478, 19.245], [7.104, 6.941, 20.154], [4.724, 6.356, 19.301], [3.464, 1.552, 20.194], [1.034, 0.919, 20.012], [7.641, 0.29, 19.352], [5.263, 8.719, 19.934], [4.037, 3.933, 19.348], [1.673, 3.33, 19.454], [8.28, 2.762, 19.256], [5.82, 2.072, 19.322], [2.328, 5.753, 20.196], [8.88, 5.133, 19.836], [6.441, 4.532, 19.759], [3.913, 7.226, 21.802], [1.538, 6.673, 22.681], [8.131, 6.029, 22.598], [5.73, 5.386, 22.624], [4.489, 0.624, 22.62], [2.073, 0.043, 22.455], [-0.328, -0.541, 21.806], [6.288, 7.85, 22.607], [5.057, 3.063, 21.794], [2.713, 2.465, 22.641], [0.262, 1.855, 22.577], [6.872, 1.313, 22.696], [3.347, 4.865, 22.716], [0.965, 4.261, 22.138], [7.523, 3.626, 22.01]]}, "structure_relaxed_in_r2scan": {"lattice_angstrom": [[9.0, 0.0, 0.0], [0.0, 9.002, 0.0], [-2.053, -4.558, 44.9]], "species": ["Zn", "Zn", "Zn", "Zn", "Zn", "Zn", "Zn", "Zn", "Zn", "Zn", "Zn", "Zn", "Zn", "Zn", "Zn", "Zn", "Zn", "Zn", "Zn", "Zn", "Zn", "Zn", "Zn", "Zn", "Zn", "Zn", "Zn", "Zn", "Zn", "Zn", "Zn", "Se", "Se", "Se", "Se", "Cd", "Cd", "Cd", "Cd", "Te", "Te", "Te", "Te", "Cd", "Cd", "Cd", "Cd", "Se", "Se", "Se", "Se", "Cd", "Cd", "Cd", "Cd", "Te", "Te", "Te", "Te", "Cd", "Cd", "Cd", "Cd", "Se", "Se", "Se", "Se", "Cd", "Cd", "Cd", "Cd", "Te", "Te", "Te", "Te", "Cd", "Cd", "Cd", "Cd", "Se", "Se", "Se", "Se", "Cd", "Cd", "Cd", "Cd", "Te", "Te", "Te", "Te", "Cd", "Cd", "Cd", "Cd", "Se", "Se", "Se", "Se", "Zn", "Zn", "Zn", "Zn", "Zn", "Zn", "Zn", "Zn", "Zn", "Zn", "Zn", "Zn", "Zn", "Zn", "Zn", "Zn", "Zn", "Zn", "Zn", "Zn", "Zn", "Zn", "Zn", "Zn", "Zn", "Zn", "Zn", "Zn", "Zn", "Zn", "Zn", "Zn", "Zn", "Zn", "Zn", "Zn", "Zn", "Zn", "Zn", "Zn", "Zn", "Zn", "Zn", "Zn", "Zn", "Zn", "Zn", "Zn", "Zn", "Zn", "Zn", "Zn", "Zn", "Zn", "Zn", "Zn", "Zn", "Zn", "Zn", "Zn", "Zn", "Zn"], "cartesian_positions_angstrom": [[2.207, 2.498, -19.851], [0.404, 4.31, -19.836], [3.354, 7.296, -19.808], [7.561, 6.132, -19.822], [5.163, 5.496, -19.928], [3.976, 0.708, -19.801], [6.426, 1.343, -19.71], [4.612, 3.135, -19.694], [8.83, 1.891, -19.959], [0.996, 6.764, -19.76], [8.203, 8.542, -19.477], [5.745, 7.928, -19.487], [2.813, 4.903, -19.063], [6.985, 3.743, -19.037], [1.636, 0.115, -18.886], [8.494, 5.21, -17.417], [1.404, 3.346, -17.342], [3.189, 1.556, -17.258], [5.586, 2.252, -17.133], [4.344, 6.388, -17.089], [6.76, 7.037, -17.238], [0.192, 7.688, -17.059], [7.991, 2.728, -16.777], [1.9, 5.87, -16.774], [4.988, 8.826, -16.672], [3.727, 3.971, -16.395], [6.135, 4.671, -16.303], [2.631, 8.206, -16.237], [0.822, 1.056, -16.25], [7.417, 0.357, -16.212], [0.259, 4.388, -15.059], [6.2, 8.976, -14.106], [1.776, 0.056, -14.022], [2.444, 4.467, -14.061], [7.096, 4.471, -13.976], [6.815, 6.85, -12.681], [6.812, 2.101, -12.668], [2.238, 6.8, -12.644], [2.38, 2.186, -12.588], [4.518, 6.756, -10.985], [0.048, 2.232, -10.949], [9.004, 6.748, -10.919], [4.593, 2.276, -10.9], [4.517, 8.989, -9.274], [8.958, 4.474, -9.268], [0.022, 0.006, -9.247], [4.466, 4.544, -9.249], [6.764, 8.999, -7.782], [6.726, 4.504, -7.779], [2.276, -0.002, -7.782], [2.218, 4.502, -7.787], [6.75, 6.751, -6.324], [6.75, 2.25, -6.324], [2.25, 6.751, -6.324], [2.25, 2.25, -6.324], [0.0, 6.751, -4.631], [0.0, 2.25, -4.631], [4.5, 6.751, -4.631], [4.5, 2.25, -4.631], [0.0, 0.0, -2.94], [0.0, 4.501, -2.94], [4.5, 0.0, -2.94], [4.5, 4.501, -2.94], [6.75, 9.002, -1.47], [6.75, 4.501, -1.47], [2.25, 0.0, -1.47], [2.25, 4.501, -1.47], [6.75, 6.751, 0.0], [6.75, 2.25, 0.0], [2.25, 6.751, 0.0], [2.25, 2.25, 0.0], [0.0, 6.751, 1.693], [0.0, 2.25, 1.693], [4.5, 6.751, 1.693], [4.5, 2.25, 1.693], [0.0, 0.0, 3.384], [0.0, 4.501, 3.384], [4.5, 0.0, 3.384], [4.5, 4.501, 3.384], [6.75, 9.002, 4.854], [6.75, 4.501, 4.854], [2.25, 0.0, 4.854], [2.25, 4.501, 4.854], [6.75, 6.751, 6.324], [6.75, 2.25, 6.324], [2.25, 6.751, 6.324], [2.25, 2.25, 6.324], [-0.004, 6.71, 7.996], [0.009, 2.293, 7.99], [4.502, 6.778, 8.024], [4.491, 2.231, 8.026], [0.022, 0.004, 9.588], [4.483, 4.507, 9.68], [9.01, 4.496, 9.75], [4.508, 9.003, 9.77], [2.255, 4.857, 11.164], [6.736, 4.167, 11.111], [6.841, 8.842, 11.136], [2.183, 0.187, 11.165], [2.005, 7.033, 12.253], [6.86, 2.022, 12.231], [7.594, 7.522, 13.487], [2.257, 3.876, 13.514], [6.902, 5.045, 13.488], [1.536, 1.441, 13.514], [3.394, 8.626, 13.975], [5.746, 0.331, 13.875], [8.847, 3.295, 14.172], [0.308, 5.705, 13.902], [3.915, 2.093, 14.171], [4.584, 4.481, 14.541], [5.24, 6.879, 14.217], [8.208, 0.87, 14.438], [0.933, 8.094, 14.526], [2.787, 6.226, 14.627], [6.375, 2.739, 14.648], [6.678, 8.324, 16.207], [2.422, 0.575, 16.338], [1.3, 4.735, 16.246], [7.861, 4.14, 16.63], [8.463, 6.522, 16.94], [4.847, 1.152, 16.639], [3.626, 5.346, 17.063], [3.035, 2.9, 17.131], [0.665, 2.386, 17.008], [4.313, 7.814, 17.175], [7.255, 1.674, 17.005], [5.458, 3.553, 17.064], [0.044, -0.067, 17.024], [1.868, 7.174, 17.013], [6.062, 5.97, 16.849], [2.832, 8.173, 19.388], [0.458, 7.462, 19.224], [7.101, 6.94, 20.183], [4.71, 6.323, 19.344], [3.441, 1.545, 20.196], [1.016, 0.898, 20.051], [7.646, 0.297, 19.399], [5.25, 8.699, 19.911], [4.024, 3.927, 19.389], [1.648, 3.312, 19.482], [8.256, 2.734, 19.25], [5.795, 2.06, 19.274], [2.308, 5.761, 20.248], [8.858, 5.112, 19.85], [6.419, 4.509, 19.865], [3.931, 7.225, 21.878], [1.573, 6.66, 22.843], [8.168, 6.057, 22.614], [5.751, 5.388, 22.666], [4.531, 0.634, 22.594], [2.1, 0.03, 22.476], [-0.314, -0.55, 21.855], [6.328, 7.872, 22.652], [5.076, 3.035, 21.846], [2.735, 2.458, 22.78], [0.288, 1.866, 22.609], [6.895, 1.326, 22.877], [3.373, 4.863, 22.754], [1.003, 4.271, 22.129], [7.556, 3.62, 22.088]]}}], "notes_on_the_results": {"notes": ["in cell 1 the two interfaces together are rich in the semiconductor's anions, as the search could choose among a face's endings and add atoms; a real contact with fewer to draw on could have another barrier", "at electron barriers under 0.14 eV the Fermi level is inside r²SCAN's own conduction band, whose electrons may hold the barrier up", "the search could add or remove atoms at the chemical potentials given, as if from a reservoir, and the interface energy includes what that gained; had the two crystals been their only source, with pure elements left over or the alloy's proportions shifted, the same cells would give 0.46 J/m², or less if those elements reacted in turn", "in cell 1 the thin contact has sheared, changed its structure or lost its order, as most atoms in its middle have left its crystal's sites, and the interface energy includes what that gained", "the learned potential has this contact's own cell up to 12% from r²SCAN's, so its choice of cells, and the strain energy that the interface energy rests on, are less sure", "along (001) this ordered alloy is a stack of pure planes, and the search tried only three of each face's four endings, so which parent compound's layer meets the contact, and a surplus of up to a plane, may come from that limit or from only a slight preference"]}, "run_times": ["structure search with the learned potential PET-MAD (161 atoms): 1,084 s on 16 vCPUs (AMD EPYC).", "r²SCAN relaxation in our DFT code (161 atoms): 242 s on 16 vCPUs (AMD EPYC).", "r²SCAN single point in our DFT code (161 atoms): 1,328 s on 60 vCPUs (Intel Xeon)."]}